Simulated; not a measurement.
{"formula": "Hf3Cu4Si4", "space_group": "Immm", "property": "Bader charges", "method": {"name": "r²SCAN, with Bader's analysis of the density", "program": "our DFT code", "known_error": "In our tests on over 100 crystals, our DFT code's and VASP's mean charges of an element differed by 0.01 e in the median, and by about 0.3 e at most, in perchlorates, where our DFT code's match a calculation with all the electrons."}, "notes": ["Sites are numbered by element in the order of the structure's list, and are given only where an element's atoms differ by 0.05 e or more.", "A Bader charge is not an oxidation state: in a salt it's usually smaller, and in an alloy it also counts how the atoms share the space.", "Our own script averages the atoms' charges, and gives any maximum of the density on a bond between two like atoms of a non-metal or metalloid to those atoms.", "Electrons between the atoms, as in an electride, count as an atom's unless the density has a maximum there.", "The values leave out spin–orbit coupling.", "The remaining notes are on the crystal's structure and ground state.", "A crystal with this formula and space group has been made, but this one began from another, predicted structure, and needn't have the same arrangement of atoms."], "caution": "The crystal's structure or ground state is in some doubt; see the notes after the results.", "structure": {"cell": {"a": 3.641, "b": 3.814, "c": 23.478}, "sites": [["Hf", "2a", 0, 0, 0], ["Hf", "4j", 0.5, 0, 0.3554], ["Cu", "4i", 0, 0, 0.2518], ["Cu", "4j", 0.5, 0, 0.0952], ["Si", "4i", 0, 0, 0.4511], ["Si", "4j", 0.5, 0, 0.1892]], "relaxed_in": "r²SCAN", "starting_structure": "a calculated one from the Alexandria database"}, "values": {"mean_charges_e": {"Hf": 1.68, "Cu": -0.7, "Si": -0.56}, "charges_of_unlike_sites_e": {"Cu1": -0.32, "Cu2": -1.08, "Si1": -0.64, "Si2": -0.47}, "mean_basin_volumes_Å3": {"Hf": 14.0, "Cu": 14.1, "Si": 16.1}}, "ground_state": {"method": "r²SCAN", "program": "our DFT code", "energy_above_hull_meV_per_atom": 14, "magnetic_order": "none"}, "notes_on_the_results": {"notes": ["The remaining notes are on the crystal's structure and ground state.", "Another structure of this formula, one from the Materials Project in space group Immm too but with its atoms arranged differently, lies 11 meV per atom below the crystal."]}, "run_times": {"this_property": ["Our DFT code, r²SCAN single point with Bader charges (11 atoms, 675 k-points): 29 s on 16 vCPUs (Intel Xeon)."]}}